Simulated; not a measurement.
{"formula": "Na2LiPaS4", "space_group": "P2/m", "property": "effective masses", "method": {"name": "r²SCAN without spin–orbit coupling or phonons, as the bare bands' conductivity masses, averaged over each edge's carriers at 300 K", "program": "The DFT code and BoltzTraP2 26.3.1"}, "notes": ["A carrier's mass is the harmonic mean over directions.", "The distance to the next band is the least at one k-point, among the states within 0.1 eV of the edge.", "Values are capped at 50 mₑ. A heavier mass is only rough, and the interpolation's noise can make it far too light.", "In reality an actinide's 5f bands are much changed by spin–orbit coupling and by correlation, which are left out, so the figures for any edge that is made of them are only a rough guide.", "Coordinates of k are in the reciprocal axes of the conventional cell.", "The remaining notes are on the crystal's structure and ground state.", "Few compounds of Pa have been made, so a missing competing phase is likelier than usual.", "The gap in r²SCAN is typically 20 to 30% too narrow, by our tests.", "With spin–orbit coupling a gap in r²SCAN is usually too narrow, so it needn't be nearer the real one than the gap without."], "caution": "Some of these results are doubtful; see the notes after them.", "values": {"electron_mass_mₑ": 8.8, "electron_masses_by_direction_mₑ": {"along b": 4.2, "along [101]": 10, "at 2° from [10−1]": "over 50"}, "electron_density_of_states_mass_mₑ": 12, "effective_density_of_conduction_states_at_300_K_per_cm3": 9.8e+20, "conduction_bottom_at": "zone-boundary point k = (0.5, 0.5, −0.5)", "distance_to_the_next_conduction_band_eV": 0.08, "hole_mass_mₑ": 1.8, "hole_masses_by_direction_mₑ": {"at 13° from [10−1]": 1.0, "at 10° from [101]": 2.4, "along b": 3.6}, "hole_density_of_states_mass_mₑ": 5.4, "effective_density_of_valence_states_at_300_K_per_cm3": 3.1e+20, "valence_top_at": "near k = (0.33, 0.14, 0.34)", "distance_to_the_next_valence_band_eV": 0.14}, "structure": {"cell": {"a": 6.57, "b": 4.038, "c": 6.88, "beta": 107.8}, "sites": [["Na", "1a", 0, 0, 0], ["Na", "1e", 0.5, 0.5, 0], ["Li", "1f", 0, 0.5, 0.5], ["Pa", "1g", 0.5, 0, 0.5], ["S", "2m", 0.2568, 0, 0.7258], ["S", "2n", 0.262, 0.5, 0.2789]], "relaxed_in": "r²SCAN", "starting_structure": "a calculated one from the Alexandria database"}, "ground_state": {"method": "r²SCAN", "program": "dft", "energy_above_hull_meV_per_atom": 23, "magnetic_order": "none"}, "notes_on_the_results": {"notes": ["Electrons, whose edge lies at the zone-boundary point k = (0.5, 0.5, −0.5): 4.20 mₑ along b, 9.99 along [101] and 380 at 2° from [10−1], with a harmonic mean of 8.80. Their density-of-states mass, with all bands and valleys, is 11.5 mₑ. At the edge's own wavevector, the next band lies 0.16 eV higher. Among the states within 0.1 eV of the edge, that vertical distance falls to about 0.08 eV.", "HSE06 puts the conduction bottom near k = (0.33, 0.33, −0.33), so the electrons' masses may differ from these."], "on_the_method": {"known_error": "We have no test on bands as narrow as its electrons', whose masses depend strongly on the functional, and whose real carriers often hop as small polarons."}}, "run_times": {"this_property": ["r²SCAN single point with band energies, 2 runs (8 atoms, 54 k-points): 4 s (bands at 1 k-point) and 7 s (bands at 96 k-points) on 4 vCPUs (AMD EPYC).", "r²SCAN single point with band energies, 4 runs (8 atoms, 54 k-points): from 6 s (bands at 265 k-points) to 11 s (bands at 320 k-points) on 16 vCPUs (Intel Xeon), summing to 31 s.", "BoltzTraP2, band interpolation and Boltzmann transport (8 atoms, 8 bands, 602 irreducible k-points): 12 s on 4 vCPUs (AMD EPYC).", "Together these used 9.8 vCPU-minutes."]}}